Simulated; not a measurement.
{"formula": "UMoO5", "space_group": "Pcca", "property": "Bader charges", "method": {"name": "r²SCAN+U (U = 1 eV on uranium and 2.7 eV on Mo), with Bader's analysis of the density", "program": "our DFT code", "known_error": "In our tests on over 100 crystals, our DFT code's and VASP's mean charges of an element differed by 0.01 e in the median, and by about 0.3 e at most, in perchlorates, where our DFT code's match a calculation with all the electrons."}, "notes": ["Sites are numbered by element in the order of the structure's list, and are given only where an element's atoms differ by 0.05 e or more.", "A Bader charge is not an oxidation state: in a salt it's usually smaller, and in an alloy it also counts how the atoms share the space.", "Our own script averages the atoms' charges, and gives any maximum of the density on a bond between two like atoms of a non-metal or metalloid to those atoms.", "The values leave out spin–orbit coupling.", "The remaining notes are on the crystal's structure and ground state.", "The ground state's moments on uranium are the spins alone, without the orbital moments that spin–orbit coupling brings. The real moments on uranium, and their order, may be quite different, or they may vanish.", "The gap in r²SCAN+U may be too narrow, but a U on Mo or W can also open a gap in a crystal that is really a metal.", "r²SCAN+U can choose the wrong magnetic order, or give one to a crystal that really has none."], "caution": "The crystal's structure or ground state is in some doubt; see the notes after the results.", "structure": {"cell": {"a": 7.376, "b": 4.138, "c": 12.831}, "sites": [["U", "4d", 0.25, 0, 0.0216], ["Mo", "4c", 0, 0.1086, 0.25], ["O", "4c", 0, 0.518, 0.25], ["O", "4d", 0.25, 0, 0.2089], ["O", "4e", 0.25, 0.5, 0.0246], ["O", "8f", 0.0418, 0.011, 0.4005]], "relaxed_in": "r²SCAN+U (U = 1 eV on uranium and 2.7 eV on Mo)", "starting_structure": "a measured one from the Crystallography Open Database"}, "values": {"mean_charges_e": {"U": 2.93, "Mo": 2.64, "O": -1.11}, "charges_of_unlike_sites_e": {"O1": -0.92, "O2": -1.18, "O3": -1.1, "O4": -1.18}, "mean_basin_volumes_Å3": {"U": 15.1, "Mo": 10.1, "O": 14.5}}, "ground_state": {"method": "r²SCAN+U", "program": "our DFT code", "energy_above_hull_meV_per_atom": 0, "magnetic_order": "antiferromagnetic"}, "notes_on_the_results": {"notes": ["The remaining notes are on the crystal's structure and ground state.", "In rougher runs, whose k-points may differ, another magnetic order has nearly the lowest one's energy, and a gap in r²SCAN+U that is about 0.5 eV narrower.", "The ground state's band edges weren't searched for again with spin–orbit coupling, so its gap with that may be too wide."]}, "run_times": {"this_property": ["Our DFT code, r²SCAN+U single point with Bader charges (56 atoms, 75 k-points, spin-polarised): 4.9 min on 16 vCPUs (AMD EPYC)."]}}